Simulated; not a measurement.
{"series": "The Σ51 (551)[1-10] symmetric tilt boundary in bcc crystals", "what_changes": "the crystal", "about": "These values are gathered from the members' own records, and the series may have further members that aren't given here. A pair of members is compared in the methods that have both. The methods disagree on it if two put it in opposite orders, each by more than any stated margin, and it's otherwise too close to tell if one is within that margin. Signs are counted likewise. A percentage is null where the mean size is within the margin. Agreement between methods doesn't show that they're right.", "quantities": [{"quantity": "the boundary's energy, in J/m²", "methods_and_checks": ["DFT at 0 K in the DFT code, on the lowest form that a search with potentials found, but for any that was set aside. r²SCAN relaxed it, and PBEsol and RPBE are single points, scaled to their own bulk volumes. The parted faces keep the boundary's repeat, with no larger reconstruction, and may keep part of the boundary. This sort missed its lab check, of clean boundaries in metals. The median of three of our higher-energy boundaries stood for a polycrystal. The energies were measured hot, and ours are at 0 K. Works of separation are unchecked."], "members": [{"member": "Mo", "r²SCAN": 1.795, "PBEsol": 1.749, "RPBE": 1.608}, {"member": "W", "note": "The grains are distorted even in their middles (an atom's neighbours lie up to 0.13 Å from their places), so the two boundaries interact. ", "r²SCAN": 2.351, "PBEsol": 2.259, "RPBE": 2.104}], "agreement": {"margin": 0.02, "all methods": {"on_each_member's_sign": {"agree": 2, "disagree": 0}, "on_each_pair's_order": {"agree": 1, "disagree": 0}}, "PBEsol against r²SCAN": {"on_each_member's_sign": {"agree": 2, "disagree": 0}, "on_each_pair's_order": {"agree": 1, "disagree": 0}, "mean_difference": -0.069, "mean_absolute_difference_as_percent_of_the_mean_size": 3.3, "mean_absolute_difference_in_changes_between_members_as_percent_of_their_mean_size": 8.3}, "RPBE against r²SCAN": {"on_each_member's_sign": {"agree": 2, "disagree": 0}, "on_each_pair's_order": {"agree": 1, "disagree": 0}, "mean_difference": -0.217, "mean_absolute_difference_as_percent_of_the_mean_size": 10.5, "mean_absolute_difference_in_changes_between_members_as_percent_of_their_mean_size": 10.8}}}, {"quantity": "the work of separation, in J/m²", "methods_and_checks": ["DFT at 0 K in the DFT code, on the lowest form that a search with potentials found, but for any that was set aside. r²SCAN relaxed it, and PBEsol and RPBE are single points, scaled to their own bulk volumes. The parted faces keep the boundary's repeat, with no larger reconstruction, and may keep part of the boundary. This sort missed its lab check, of clean boundaries in metals. The median of three of our higher-energy boundaries stood for a polycrystal. The energies were measured hot, and ours are at 0 K. Works of separation are unchecked."], "members": [{"member": "Mo", "r²SCAN": 4.59, "PBEsol": 4.84, "RPBE": 3.95}, {"member": "W", "note": "The grains are distorted even in their middles (an atom's neighbours lie up to 0.13 Å from their places), so the two boundaries interact. ", "r²SCAN": 5.14, "PBEsol": 5.32, "RPBE": 4.46}], "agreement": {"margin": 0.04, "all methods": {"on_each_member's_sign": {"agree": 2, "disagree": 0}, "on_each_pair's_order": {"agree": 1, "disagree": 0}}, "PBEsol against r²SCAN": {"on_each_member's_sign": {"agree": 2, "disagree": 0}, "on_each_pair's_order": {"agree": 1, "disagree": 0}, "mean_difference": 0.215, "mean_absolute_difference_as_percent_of_the_mean_size": 4.4, "mean_absolute_difference_in_changes_between_members_as_percent_of_their_mean_size": 12.7}, "RPBE against r²SCAN": {"on_each_member's_sign": {"agree": 2, "disagree": 0}, "on_each_pair's_order": {"agree": 1, "disagree": 0}, "mean_difference": -0.66, "mean_absolute_difference_as_percent_of_the_mean_size": 13.6, "mean_absolute_difference_in_changes_between_members_as_percent_of_their_mean_size": 7.3}}}, {"quantity": "the excess volume, in Å³/Å²", "methods_and_checks": ["DFT at 0 K in the DFT code, on the lowest form that a search with potentials found, but for any that was set aside. r²SCAN relaxed it, and PBEsol and RPBE are single points, scaled to their own bulk volumes. The parted faces keep the boundary's repeat, with no larger reconstruction, and may keep part of the boundary. This sort missed its lab check, of clean boundaries in metals. The median of three of our higher-energy boundaries stood for a polycrystal. The energies were measured hot, and ours are at 0 K. Works of separation are unchecked."], "members": [{"member": "Mo", "r²SCAN": 0.21}, {"member": "W", "note": "The grains are distorted even in their middles (an atom's neighbours lie up to 0.13 Å from their places), so the two boundaries interact. ", "r²SCAN": 0.25}]}]}